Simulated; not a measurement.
{"formula": "ScZr2NbZn8", "space_group": "R3m", "property": "relaxed structure and formation energy", "method": {"name": "r²SCAN", "program": "dft", "known_error": "On alloys and other crystals with few anions or none in our tests, it missed measured formation enthalpies by 0.05 eV per atom and volumes by 1.5% on average. Its competing phases and elements may have used any of our builds. Put on one zero, their energies agreed within 0.13 meV per atom in nine of ten, but about one magnetic run in fifty ended in another state."}, "notes": ["A learned potential took the relaxation's first steps, and DFT finished it. No distortion of lower symmetry was looked for, except any that an order of spins or orbitals brings, so the crystal may be unstable against one.", "The hull is built from a list of measured and predicted phases of these elements, in the same method. Most of those were relaxed by a learned potential and then loosely by DFT, which in a few left the potential's cell as it was.", "In our tests the cohesive energies of 22 transition metals missed by 0.4 eV per atom on average, and a compound carries its elements' errors in proportion.", "The states at the Fermi level are averaged over about 0.1 eV.", "A label such as Zr1 counts that element's sites, in the structure's order.", "Our list of phases has no other structure of this formula, so none was compared.", "r²SCAN can give a metal moments that are too large, or that the real one lacks, and can choose the wrong order."], "caution": "Some of these results are doubtful; see the notes after them.", "values": {"formation_energy_eV_per_atom": -0.316, "energy_above_hull_meV_per_atom": 30, "cohesive_energy_eV_per_atom": 3.12, "band_gap_eV": 0.0, "states_at_fermi_level_per_eV_per_atom": 0.44, "unenhanced_sommerfeld_coefficient_mJ_per_K2_per_mol_of_atoms": 1.03, "density_g_per_cm3": 7.25, "volume_Å3_per_atom": 16.1, "magnetic_order": "antiferromagnetic", "kind_of_order_is_decided_in_this_method": false, "net_moment_μB_per_formula_unit": 0.0, "dimensions_of_bonding": 3, "is_polar": true, "nearest_neighbours_Å": {"Zn–Zn": 2.56, "Zr–Zn": 2.95, "Nb–Zn": 2.97, "Sc–Zn": 3.02}, "neighbours": {"Sc": "12 Zn (9 at 3.02 and 3 at 3.05 Å) and 4 Zr (3 at 3.18 and 1 at 3.23 Å)", "Zr1": "12 Zn (3 at 2.95, 3 at 3.00 and 6 at 3.05 Å), 3 Nb at 3.11 Å and 1 Sc at 3.23 Å", "Zr2": "12 Zn (6 at 2.99, 3 at 3.03 and 3 at 3.11 Å), 1 Nb at 3.14 Å and 3 Sc at 3.18 Å", "Nb": "12 Zn (3 at 2.97, 3 at 3.00 and 6 at 3.04 Å) and 4 Zr (3 at 3.11 and 1 at 3.14 Å)", "Zn1": "6 Zn at 2.59 Å, 3 Sc at 3.02 Å and 3 Zr at 3.03 Å [icosahedron]", "Zn2": "6 Zn (3 at 2.56 and 3 at 2.58 Å), 3 Zr at 3.00 Å and 3 Nb at 3.00 Å [icosahedron]", "Zn3": "6 Zn (2 at 2.56, 3 at 2.58 and 1 at 2.59 Å), 1 Nb at 2.97 Å, 2 Sc at 3.02 Å and 3 Zr (2 at 3.05 and 1 at 3.11 Å) [icosahedron]", "Zn4": "6 Zn (1 at 2.56, 4 at 2.57 and 1 at 2.59 Å), 3 Zr (1 at 2.95 and 2 at 2.99 Å), 2 Nb at 3.04 Å and 1 Sc at 3.05 Å [icosahedron]"}, "lowest_mixture_of_other_formulas": [{"formula": "ZrZn2", "space_group": "Fd-3m", "share_of_atoms": 0.5, "formation_energy_eV_per_atom": -0.374, "structure_is_from": "the Materials Project"}, {"formula": "NbZn2", "space_group": "P6_3/mmc", "share_of_atoms": 0.25, "formation_energy_eV_per_atom": -0.232, "structure_is_from": "the Materials Project"}, {"formula": "ScZn2", "space_group": "P6/mmm", "share_of_atoms": 0.25, "formation_energy_eV_per_atom": -0.407, "structure_is_by_analogy": true}], "energy_above_that_mixture_meV_per_atom": 30}, "structure": {"cell": {"a": 5.139, "c": 25.337}, "sites": [["Sc", "3a", 0, 0, 0], ["Zr", "3a", 0, 0, 0.1275], ["Zr", "3a", 0, 0, 0.6216], ["Nb", "3a", 0, 0, 0.4977], ["Zn", "3a", 0, 0, 0.3119], ["Zn", "3a", 0, 0, 0.8123], ["Zn", "9b", 0.166, 0.834, 0.3959], ["Zn", "9b", 0.1667, 0.8333, 0.8948]], "relaxed_in": "r²SCAN", "before_relaxation": {"source": "a calculated one, made by putting other elements into a structure from the Materials Project or the Crystallography Open Database and relaxing it with the learned potential PET-OMat", "space_group": "R3m", "cell": {"a": 5.203, "c": 25.394}, "sites": [["Sc", "3a", 0, 0, 0], ["Zr", "3a", 0, 0, 0.1261], ["Zr", "3a", 0, 0, 0.6205], ["Nb", "3a", 0, 0, 0.4992], ["Zn", "3a", 0, 0, 0.3113], ["Zn", "3a", 0, 0, 0.8117], ["Zn", "9b", 0.1658, 0.8342, 0.3961], ["Zn", "9b", 0.167, 0.833, 0.8936]]}}, "notes_on_the_results": {"notes": ["The formation energy is relative to hcp Sc (ferromagnetic in r²SCAN, unlike the real metal; the moments lower that metal by about 40 meV per Sc atom), ω-Zr (lower in r²SCAN than its usual form), bcc Nb and hcp Zn.", "The magnetic order is undecided, since the lowest states are too close to rank with confidence."]}, "run_times": {"relaxation_and_ground_state": ["The learned potential PET-MAD, first guess at the structure, which DFT may not use (12 atoms): 17 s on 4 vCPUs (AMD EPYC).", "r²SCAN single point, 12 runs (12 atoms): from 12 s (196 k-points, light settings) to 46 s (196 k-points, spin-polarised, light settings) on 4 vCPUs, summing to 6.2 min.", "r²SCAN single point, 29 runs (spin-polarised): from 14 s (24 atoms, 98 k-points, light settings) to 78 s (24 atoms, 256 k-points) on 16 vCPUs (AMD EPYC), summing to 17 min.", "r²SCAN relaxation, 5 runs (spin-polarised): from 24 s (12 atoms, 196 k-points, 5 steps) to 54 s (24 atoms, 98 k-points, 5 steps) on 16 vCPUs, summing to 3.2 min.", "r²SCAN single point with band energies (24 atoms, 256 k-points, bands at 88 k-points, spin-polarised): 84 s on 16 vCPUs (AMD EPYC).", "Together these used 6.1 vCPU-hours."]}}